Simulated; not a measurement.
{"formula": "Y4IrGe3", "space_group": "Pmm2", "property": "Mössbauer parameters", "of": {"nucleus": "193Ir"}, "method": {"name": "r²SCAN", "program": "our DFT code", "known_error": "These runs use's own PAW data, which differ from the ground state's."}, "notes": ["Spin–orbit coupling is left out, which can move the gradients at and beside Ir. In our tests it moved some heavy elements' by next to nothing, and Bi's in Bi₂Se₃ by over half."], "structure": {"cell": {"a": 3.998, "b": 4.197, "c": 10.755}, "sites": [["Y", "1a", 0, 0, 0], ["Y", "1b", 0, 0.5, 0.4867], ["Y", "1c", 0.5, 0, 0.7125], ["Y", "1d", 0.5, 0.5, 0.2175], ["Ir", "1a", 0, 0, 0.274], ["Ge", "1b", 0, 0.5, 0.7687], ["Ge", "1c", 0.5, 0, 0.4322], ["Ge", "1d", 0.5, 0.5, 0.9305]], "relaxed_in": "r²SCAN", "starting_structure": "a calculated one from the Alexandria database"}, "values": {"sites": {"Ir": {"isomer_shift_mm_per_s": 1.53, "quadrupole_splitting_mm_per_s": 3.54, "Vzz_1e21_V_per_m2": 20.8, "asymmetry": 0.8, "Vzz_axis": "along b"}}}, "ground_state": {"method": "r²SCAN", "program": "our DFT code", "energy_above_hull_meV_per_atom": 64, "magnetic_order": "none"}, "repeats": [{"of": "a Mössbauer calculation", "report": ["Mössbauer parameters of ¹⁹³Ir, by VASP in r²SCAN, for the crystal at rest and without moments. Every atom is held where it was in our DFT code's calculation of the quadrupole splitting.", "Ir: quadrupole splitting +4.36 mm/s, from Vzz = +25.9 along b and η = 0.77.", "Vzz is in 10²¹ V/m², and the splitting is for Q = +751 mb.", "Spin–orbit coupling is left out, which can move the gradients at and beside Ir.", "By ABINIT in r²SCAN, with every atom held where it was in our DFT code's calculation, the isomer shift of ¹⁹³Ir is +1.43 mm/s at Ir. ABINIT freezes the core electrons, so it has a straight-line calibration of its own, which misses 7 measured sites by 0.18 mm/s on average.", "ABINIT's shift is for our DFT code's structure, and comes from a line of its own, fitted to nearly the same measured crystals. The number of sites follows from the structure, which the repeat holds, so it isn't checked.", "In our repeats of about 150 crystals, VASP's gradients of over 10²¹ V/m² at Os to Hg differed in size from those of our DFT code by a median 19%, and were the larger four times in five."]}], "notes_on_the_results": {"notes": ["The parameters are for atoms at rest. Velocities are for the γ ray of 73 keV. The splitting has the sign of eQVzz, for the ground level's tabulated quadrupole moment Q of +751 mb (Stone, IAEA, INDC(NDS)-0833, 2021).", "By Löwdin's projections in our DFT code, Ir's d orbitals hold 8.11 electrons, and dxy + dx²−y² − (dxz + dyz)/2 − dz² is −0.13, with z along the axis of Vzz. These counts move charge from anions to cations, so they compare only between sites with like neighbours, and to about 0.03 electron. A positive imbalance makes Vzz more positive, but uneven p orbitals, which aren't counted, often outweigh it.", "The isomer shift is against Ir metal, from the density at the nucleus by a straight line that is fitted to the measured shifts of 7 sites. So few sites make the known error itself unsure, and five of them are complex ions, which we calculated in salts of our own choice."]}, "run_times": {"this_property": ["Our DFT code, r²SCAN single point with electric field gradients (8 atoms, 2,250 k-points): 14 min on 4 vCPUs (Intel Xeon).", "Our DFT code, r²SCAN single point with electric field gradients on a coarser k-mesh as a check (8 atoms, 1,040 k-points): 2.2 min on 4 vCPUs (Intel Xeon).", "Our DFT code, r²SCAN single point (8 atoms, 486 k-points): 36 s on 4 vCPUs (AMD EPYC).", "Together these used 68 vCPU-minutes."]}}